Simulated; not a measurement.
{"formula": "YNiAu", "space_group": "C2/m", "property": "Bader charges", "method": {"name": "r²SCAN, with Bader's analysis of the density", "program": "our DFT code", "known_error": "In our tests on over 100 crystals, our DFT code's and VASP's mean charges of an element differed by 0.01 e in the median, and by about 0.3 e at most, in perchlorates, where our DFT code's match a calculation with all the electrons."}, "notes": ["A Bader charge is not an oxidation state: in a salt it's usually smaller, and in an alloy it also counts how the atoms share the space.", "Our own script averages the atoms' charges, and gives any maximum of the density on a bond between two like atoms of a non-metal or metalloid to those atoms.", "Electrons between the atoms, as in an electride, count as an atom's unless the density has a maximum there.", "The values leave out spin–orbit coupling."], "structure": {"cell": {"a": 9.89, "b": 4.034, "c": 6.91, "beta": 125.55}, "sites": [["Y", "4i", 0.0597, 0, 0.3068], ["Ni", "4i", 0.3658, 0, 0.3323], ["Au", "4i", 0.3204, 0, 0.9018]], "relaxed_in": "r²SCAN", "starting_structure": "a calculated one from the Alexandria database"}, "values": {"mean_charges_e": {"Y": 1.72, "Ni": -0.64, "Au": -1.08}, "mean_basin_volumes_Å3": {"Y": 15.1, "Ni": 16.4, "Au": 24.5}}, "ground_state": {"method": "r²SCAN", "program": "our DFT code", "energy_above_hull_meV_per_atom": 65, "magnetic_order": "none"}, "run_times": {"this_property": ["Our DFT code, r²SCAN single point with Bader charges (6 atoms, 756 k-points): 35 s on 4 vCPUs (AMD EPYC)."]}}